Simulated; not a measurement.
{"formula": "AgAlS2", "space_group": "P3m1", "property": "phonon spectrum", "method": {"name": "harmonic phonons by finite displacements in r²SCAN", "program": "Our DFT code for the forces and phonopy 4.13 for the interpolation, with our own scripts for the force constants and sums", "known_error": "In our tests of r²SCAN, 11 of 136 crystals with a measured structure had an imaginary mode, and in 7 crystals whose lowest mode was at 20i to 73i cm⁻¹, VASP's lay within 9 cm⁻¹ of it."}, "notes": ["The LO–TO splitting is from Born charges and ε∞ found by perturbation theory in our DFT code with r²SCAN.", "The optical frequencies at Γ are without the shift of the longitudinal modes.", "The zone's boundary is listed only where a wave doubles the cell.", "Wavevectors q are in the reciprocal axes of the conventional cell.", "The remaining notes are on the crystal's structure and ground state.", "The measured crystal that matches it was made under high pressure, and may be only metastable at normal pressure.", "A real form can lie above another if it is made at high pressure or temperature. DFT can also misrank two forms, as r²SCAN puts rutile above anatase, and hcp Co above bcc.", "r²SCAN puts Cu's and Ag's filled d levels too high, so such a compound's gap is typically 0.6 to 1.1 eV too narrow, and can close."], "caution": "Some of these results are doubtful; see the notes after them.", "values": {"has_imaginary_modes": null, "highest_frequency_cm-1": 482, "optical_frequencies_at_gamma_cm-1": [34, 34, 177, 177, 199, 318, 318, 350, 445], "highest_longitudinal_frequency_at_gamma_cm-1": 482, "frequencies_at_zone_boundary_cm-1": {"L": [13, 14, 101, 158, 178, 192, 235, 290, 321, 330, 345, 407], "M": [14, 19, 111, 160, 178, 178, 238, 283, 326, 336, 343, 412], "A": [19, 19, 57, 57, 121, 166, 166, 172, 322, 322, 357, 481]}, "dispersion_cm-1": {"(ζ, 0, 0)": {"ζ = 0": [0, 0, 0, 34, 52, 177, 197, 199, 318, 350, 421, 445], "ζ = 1/8*": [20, 26, 39, 66, 111, 182, 187, 235, 318, 340, 410, 432], "ζ = 1/4": [19, 25, 72, 113, 181, 186, 199, 285, 305, 319, 371, 426], "ζ = 3/8*": [15, 20, 101, 147, 179, 182, 253, 263, 322, 323, 350, 418], "ζ = 1/2": [14, 19, 111, 160, 178, 178, 238, 283, 326, 336, 343, 412]}, "(ζ, ζ, 0)": {"ζ = 0": [0, 0, 0, 34, 52, 177, 197, 199, 318, 350, 421, 445], "ζ = 1/6*": [19, 25, 80, 143, 180, 205, 213, 272, 293, 335, 370, 411], "ζ = 1/4": [11, 26, 104, 173, 207, 234, 252, 257, 294, 337, 355, 390], "ζ = 1/3*": [3, 29, 107, 177, 235, 254, 261, 264, 285, 316, 356, 384], "ζ = 1/2": [14, 19, 111, 160, 178, 178, 238, 283, 326, 336, 343, 412]}, "(0, 0, ζ)": {"ζ = 0": [0, 0, 0, 34, 34, 177, 177, 206, 318, 318, 356, 482], "ζ = 1/8*": [12, 12, 37, 37, 39, 176, 176, 203, 319, 319, 356, 482], "ζ = 1/4*": [17, 17, 45, 45, 76, 172, 172, 194, 320, 320, 356, 481], "ζ = 3/8*": [19, 19, 53, 53, 106, 168, 168, 180, 321, 321, 357, 481], "ζ = 1/2": [19, 19, 57, 57, 121, 166, 166, 172, 322, 322, 357, 481]}}, "density_of_states": {"bin_width_cm-1": 25, "percent_of_modes": [14, 2, 1, 5, 5, 2, 7, 10, 5, 7, 6, 5, 7, 9, 6, 3, 5, 1, 0, 0], "percent_imaginary": 0.8}, "mean_frequency_cm-1": null, "zero_point_energy_meV_per_atom": null, "vibrational_entropy_J_per_K_mol_atoms": null, "isochoric_heat_capacity_J_per_K_mol_atoms": null}, "structure": {"cell": {"a": 3.517, "c": 6.852}, "sites": [["Ag", "1a", 0, 0, 0], ["Al", "1b", "1/3", "2/3", 0.4652], ["S", "1a", 0, 0, 0.6462], ["S", "1c", "2/3", "1/3", 0.2614]], "relaxed_in": "r²SCAN", "starting_structure": "a measured one from the Crystallography Open Database"}, "ground_state": {"method": "r²SCAN", "program": "our DFT code", "energy_above_hull_meV_per_atom": 74, "magnetic_order": "none"}, "notes_on_the_results": {"notes": ["The force constants are from frozen waves at 8 distinct wavevectors, on a superlattice that is at least 13 Å across. One more wave was calculated, where the interpolation was imaginary. One further wave was calculated apart, and the interpolation doesn't use it.", "It isn't settled whether any mode is imaginary. The lowest calculated mode is 7i cm⁻¹ at q = (2/5, 1/5, 2/5). That mode's stiffness is within the calculation's noise of zero. It has 100% of its kinetic energy on Ag, and moves the atoms mostly perpendicular to c. Ag moves furthest.", "The sums over the modes don't count as values, since they need every mode to be real, which is in doubt. With every imaginary mode, which is 0.8% of all, taken as a real one of the same size, the sums over the zone give a mean frequency of 213 cm⁻¹, a zero-point energy of 39.6 meV per atom, and at 298 K an entropy of 34.9 and a heat capacity of 22.3 J/(K·mol of atoms).", "The dispersion's lines are in the reciprocal axes of the conventional cell, and run from Γ up to the wave that doubles the primitive cell. A point with * is interpolated, which is least sure for the lowest branches, and can make a real mode imaginary. At ζ = 0 the longitudinal modes have their shift for that direction. Here the interpolation may well make the lowest modes too soft.", "The remaining notes are on the crystal's structure and ground state.", "The crystal lies 74 meV per atom above another structure of this formula, a measured one (COD 1509153) in space group I-42d."]}, "run_times": {"this_property": ["Our DFT code, r²SCAN single point, 19 runs: from 10 s (4 atoms, 576 k-points) to 22 s (12 atoms, 100 k-points) on 4 vCPUs (AMD EPYC), summing to 5.6 min.", "Our DFT code, r²SCAN single point, 60 runs: from 8 s (8 atoms, 288 k-points) to 22 s (16 atoms, 144 k-points) on 16 vCPUs (AMD EPYC), summing to 14 min.", "Our DFT code, r²SCAN DFPT permittivity and Born charges with their ground state (4 atoms, 243 k-points, further k-points of its own for the field's response): 40 s on 4 vCPUs (AMD EPYC).", "phonopy, phonon spectrum and thermal properties from given force constants (4 atoms): 2 s on 4 vCPUs (AMD EPYC).", "phonopy, phonon density of states from given force constants (4 atoms): 2 s on 4 vCPUs (AMD EPYC).", "phonopy, phonon dispersion from given force constants (4 atoms): 3 s on 4 vCPUs (AMD EPYC).", "Together these used 4.3 vCPU-hours."]}}